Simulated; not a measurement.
{"formula": "GeS2", "space_group": "P2_1/c", "property": "surface energy and band edges", "of": {"face": "(0 1 2)", "termination": "S (out of GeS2), with half a plane of S at 0.39 Å, S (out of Ge2S2) at 0.78 Å, 2 S at 1.31 Å, Ge2S (out of Ge2S2) at 1.70 Å, half a plane of S at 1.91 Å, GeS (out of GeS2) at 2.31 Å and GeS at 2.52 Å beneath it as cut"}, "method": {"name": "r²SCAN+rVV10 on a slab", "program": "dft"}, "notes": ["The cut isn't flat, but goes round some atoms.", "The cut breaks 1.7 Ge–S (2.23 to 2.24 Å) bonds per nm², for the two new faces together.", "The slab is bare and stoichiometric. A learned potential (PET-OMat) chose its cut and starting positions, from which r²SCAN+rVV10 relaxed it.", "The remaining notes are on the crystal's structure and ground state.", "A real form can lie above another if it is made at high pressure or temperature. DFT can also misrank two forms, as r²SCAN puts rutile above anatase, and hcp Co above bcc.", "The gap in r²SCAN+rVV10 is typically 20 to 30% too narrow, by our tests."], "caution": "Some of these results are doubtful; see the notes after them.", "values": {"surface_energy_J_per_m2": null, "ionisation_energy_eV": null, "electron_affinity_eV": null}, "structure": {"cell": {"a": 6.719, "b": 16.122, "c": 11.445, "beta": 90.79}, "sites": [["Ge", "4e", 0.1576, 0.1527, 0.279], ["Ge", "4e", 0.1734, 0.6925, 0.7761], ["Ge", "4e", 0.329, 0.1516, 0.7208], ["Ge", "4e", 0.3399, 0.5026, 0.7045], ["S", "4e", 0.0731, 0.1691, 0.5998], ["S", "4e", 0.1686, 0.6772, 0.2133], ["S", "4e", 0.1763, 0.6091, 0.622], ["S", "4e", 0.2213, 0.0364, 0.3779], ["S", "4e", 0.2727, 0.1129, 0.1053], ["S", "4e", 0.3293, 0.2442, 0.8633], ["S", "4e", 0.3332, 0.0257, 0.8006], ["S", "4e", 0.4202, 0.6677, 0.9019]], "relaxed_in": "r²SCAN+rVV10", "starting_structure": "a measured one from the Crystallography Open Database", "slab": {"atoms": 96, "thickness_A": 10.8, "surface_cell": {"a": 6.72, "b": 34.22, "gamma": 90.3}}}, "ground_state": {"method": "r²SCAN+rVV10", "program": "dft", "energy_above_hull_meV_per_atom": 8, "magnetic_order": "none"}, "notes_on_the_results": {"notes": ["More than 3.5 Å below the face, neighbouring atoms move 0.7 Å against each other as the slab relaxes, so it may no longer be a piece of this crystal. So its figures are unreliable, and none is given as a value.", "The remaining notes are on the crystal's structure and ground state.", "The crystal lies 8 meV per atom above another structure of this formula, a measured one (COD 1528803) in space group I-42d, whose strongest bonds, judged by their lengths, form a three-dimensional network."], "on_the_method": {"known_error": "None applies, since it gives no value."}}, "run_times": {"this_property": ["The learned potential PET-OMat, first guess at the structure, which DFT may not use (48 atoms): 14 s on 4 vCPUs (AMD EPYC).", "The learned potential PET-OMat, screening and relaxations of candidate slabs, 3 runs: from 4.6 min (at most 128 atoms, 1 face) to 11 min (at most 128 atoms, 10 faces) on 16 vCPUs (AMD EPYC), summing to 22 min.", "r²SCAN+rVV10 relaxation in a fixed cell, 5 runs (3 k-points, cell with vacuum): from 20 s (48 atoms, 5 steps) to 3.9 min (96 atoms, 18 steps) on 16 vCPUs, summing to 9.1 min.", "r²SCAN+rVV10 single point, 8 runs: from 11 s (48 atoms, 2 k-points, cell with vacuum) to 75 s (144 atoms, 3 k-points, cell with vacuum) on 16 vCPUs, summing to 4.0 min.", "r²SCAN+rVV10 single point with band energies, 4 runs: from 9 s (48 atoms, 6 k-points, bands at 1 k-point) to 3.1 min (144 atoms, 3 k-points, bands at 11 k-points, cell with vacuum) on 16 vCPUs, summing to 5.4 min.", "HSE06 single point with band energies (48 atoms, 4 k-points, bands at 2 k-points): 46 s on 32 vCPUs (AMD EPYC).", "HSE06 single point (48 atoms, 2 k-points, cell with vacuum): 4.3 min on 16 vCPUs (AMD EPYC).", "Together these used 12 vCPU-hours.", "These runs were for 3 cuts of its faces together."]}}